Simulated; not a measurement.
{"formula": "MgMn2Te4", "space_group": "Fd-3m", "property": "lattice thermal conductivity", "of": {"temperature_K": 600}, "method": {"name": "the phonons' Boltzmann equation with three-phonon, four-phonon and isotope scattering but none by electrons or spins, and wave-like tunnelling between branches, on forces from r²SCAN+rVV10", "program": "The DFT code, phono3py 4.13 and FourPhonon 1.3, with our own scripts for the force constants", "known_error": "In our tests near 300 K, some in PBEsol, crystals that were too anharmonic for this method or had imaginary modes came out at 0.3 to 4 times the measured value."}, "notes": ["The crystal is taken as perfectly ordered, and any mixing of its elements on one kind of site, as in a solid solution, would usually lower the conductivity, and greatly if their masses differ widely.", "The forces are those of the ferromagnetic state that was calculated, at 0 K. Heat that the spins carry is left out, and so is their scattering of phonons. That scattering would lower the lattice's part, above all where the spins are disordered. In r²SCAN+rVV10 the crystal has no gap, or one of under 0.1 eV. Heat that electrons carry, which is most of a good metal's, is left out, and so is their scattering of phonons. In our test, InAs, InSb and black phosphorus, whose calculated gaps are under 0.1 eV, came within 13% of their measured conductivities. Cu, TiC and θ-TaN came within 15% of the lattice's part in published calculations that have that scattering, but W was 4 times as high. Al was about 2 to 3.5 times as high as published even without it. TiN, HfN, TaC and NbC, which were checked for their high values, were 4 to 9 times as high as published lattice parts.", "The supercells' electrons are smeared by 0.2 eV, which weakens any anomaly that comes from the Fermi surface.", "Wavevectors q are in the reciprocal axes of the conventional cell.", "The values leave out spin–orbit coupling.", "The remaining notes are on the crystal's structure and ground state.", "r²SCAN+rVV10 can give a metal moments that are too large, or that the real one lacks, and can choose the wrong order."], "caution": "Some of these results are doubtful; see the notes after them.", "structure": {"origin_choice": 2, "cell": {"a": 11.702}, "sites": [["Mg", "8a", 0.125, 0.125, 0.125], ["Mn", "16d", 0.5, 0.5, 0.5], ["Te", "32e", 0.2607, 0.2607, 0.2607]], "relaxed_in": "r²SCAN+rVV10", "starting_structure": "a calculated one from the Open Quantum Materials Database"}, "values": {"conductivity_W_per_m_K": null}, "ground_state": {"method": "r²SCAN+rVV10", "program": "dft", "energy_above_hull_meV_per_atom": 67, "magnetic_order": "ferromagnetic"}, "notes_on_the_results": {"notes": ["The conductivity isn't settled, since in displacements as large as thermal motion's at 600 K the cubic forces are 34.3% of the harmonic ones, and we trust force constants of the lattice at rest only up to 30%. Its phonons' widths are on average 5.5% of their frequencies. The fitted force constants give no imaginary phonon.", "The solution itself came to 1.33 W/(m K), as a mean over directions. That and the figures below may be far off, and count as no values. In our tests, crystals that were too anharmonic mostly came out at 0.4 to 0.9 times their measured conductivities, but CuI at 4 times. The force constants were fitted to the forces in 44 randomly displaced supercells, without the long-range forces of Born charges, which need a gap.", "The heat capacity is 1.43 MJ/(m³ K). In displacements as large as classical thermal motion's, the cubic forces are 34% of the harmonic ones. The strongest bonds set that figure, which says little of a loosely held atom. Over all the modes, most of which carry little heat, the phonons' widths are on average 5.5% of their frequencies, and would be 2.2% without four-phonon scattering. Four-phonon collisions make 20% of the scattering of those that carry the heat.", "Half of the heat is carried by phonons below 31 cm⁻¹, and nine tenths below 72, in a spectrum that reaches 252 and whose widest gap runs from 211 to 247. Half is carried by free paths of over 21 nm, in modes that hold 1.0% of the heat capacity. Half is carried by phonons that are faster than 1.6 km/s, and half by those that live longer than 11 ps. These medians follow whichever modes still carry the heat, so more scattering can raise them.", "By frequency, 32% of the heat is carried below 20 cm⁻¹, and from there, in steps of 10 cm⁻¹, the shares are 17, 18, 4, 10, 8, 5, 2 and 2%, with 3% above 100. By branch, counted from the lowest at each wavevector, the first 6 carry 18, 29, 22, 0, 4 and 7%, and the other 36 together 20%.", "These are the 8 modes with the largest shares of the heat on this mesh of 729 wavevectors, each with its number of equivalent wavevectors, its frequency, speed and lifetime, and their joint share: branch 3 at q = (1/9, 1/9, 1/9), ×8, 20 cm⁻¹, 3.6 km/s, 42 ps, 9.4%; branch 2 at q = (2/9, 2/9, 0), ×12, 16 cm⁻¹, 1.8 km/s, 52 ps, 3.6%; branch 3 at q = (1/3, 1/9, 1/9), ×24, 35 cm⁻¹, 2.9 km/s, 10 ps, 3.3%; branch 2 at q = (2/9, 0, 0), ×6, 12 cm⁻¹, 1.8 km/s, 85 ps, 3.2%; branch 1 at q = (2/9, 0, 0), ×6, 12 cm⁻¹, 1.8 km/s, 85 ps, 3.2%; branch 2 at q = (1/3, 1/9, 1/9), ×24, 17 cm⁻¹, 1.6 km/s, 32 ps, 3.1%; branch 3 at q = (2/9, 0, 0), ×6, 20 cm⁻¹, 3.1 km/s, 26 ps, 3.0%; branch 3 at q = (2/9, 2/9, 0), ×12, 31 cm⁻¹, 3.0 km/s, 16 ps, 3.0%. The modes nearest Γ also stand for the longer waves that the mesh misses, so their shares, and those of the lowest frequencies, depend on the mesh. The four-phonon rates are sampled at random, so the lifetime and share of a mode that is scattered mostly that way can be far off.", "It would be 26% higher without four-phonon scattering, 1% higher with one isotope of each element, and 1% lower by relaxation times, which treat every collision as resisting the flow. Tunnelling between modes gives 12% of it, or 0.16 W/(m K), which is left out of the shares of the heat above. Our own correction for the longest sound waves, which phono3py's mesh samples poorly, gives 10% of the conductivity. In grains of 100 nm, whose walls scatter every phonon, it is 1.01 W/(m K), or 76% as much. That includes 0.15 W/(m K) of tunnelling, which was calculated again with the walls' scattering added to the modes' widths. Of the heat in those grains, tunnelling aside, half is carried below 34 cm⁻¹ and nine tenths below 78, and the lowest three branches carry 59%. Tunnelling isn't calculated again for the mean values without four-phonon scattering and with one isotope of each element, but is held at 0.16 W/(m K).", "By the fitted force constants, the lowest optical mode at Γ is 48 cm⁻¹, with 78% of its kinetic energy on Te and 22% on Mn; and the lowest mode of the waves that double the cell, at L, is 27 cm⁻¹, moving the atoms mostly across the wavevector, with 80% of its kinetic energy on Te and 18% on Mn. Under 40 cm⁻¹ the fit can be off by tens of cm⁻¹, and can hide a weak instability. A mode can be low because its atoms are heavy, so these shares needn't show which atom is held most loosely.", "At 600 K its phonons are strongly damped. Heat then also shifts their frequencies, which is left out, and can change the value by a third or more.", "A separate calculation of its harmonic spectrum, by frozen waves, found no imaginary mode at its own wavevectors.", "The remaining notes are on the crystal's structure and ground state.", "The Mn ions lie on a symmetry axis and, by a rough count from the net moment, may have their d level partly filled, and no run started from a Jahn–Teller distortion that alternates from ion to ion. So r²SCAN+rVV10 could have missed a gap that needs such a distortion, or an order of the orbitals or charges."]}, "run_times": {"this_property": ["Drawing of randomly displaced supercells: 1 s on 4 vCPUs (AMD EPYC).", "r²SCAN+rVV10 single point, 48 runs (spin-polarised): from 46 s (42 atoms, 18 k-points) to 7.1 min (70 atoms, 12 k-points) on 16 vCPUs, summing to 2.0 h.", "phono3py and FourPhonon, phonon Boltzmann transport with three-phonon scattering and randomly sampled four-phonon processes, after a fit of force constants to given forces (14 atoms, 729 three-phonon q-points): 66 s on 16 vCPUs (AMD EPYC).", "Together these used 32 vCPU-hours."]}}